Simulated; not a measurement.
{"formula": "Sr3CaCu", "space_group": "Pm-3m", "property": "optical response and colour of a metal", "method": {"name": "r²SCAN", "program": "dft", "known_error": "In our tests on 21 metals, its reflectance near 633 nm missed the measured one by 4 percentage points in the median, but by 19 to 28 in copper, TiN and AuAl₂, and in an earlier test by 38 in VN."}, "notes": ["The spectrum is that of independent particles, without local fields or spin–orbit coupling. The free electrons' damping isn't calculated, but taken as 0.1 eV. The transitions between bands are smeared by 0.1 eV, and their lifetimes, which would smooth peaks and dips, are left out.", "A reflectance is a flat surface's at normal incidence, and the colour is that of its mirror reflection in daylight. They and ε are means over polarisations. The film is free-standing and has that mean ε, and the sunlight is AM1.5G. The sphere is far smaller than the wavelength, and a value for a range is a mean over photon energy. The dip is the lowest clear local minimum from 390 to 750 nm, and its place is only rough.", "r²SCAN puts the filled d bands of Cu too high, so any transitions from them begin too low, in a true metal by some tenths of an eV. These are the figures of the magnetic order that is given, and can change much with that order. The plasma energy and colour can be far off if the moments are false.", "The lowest plasmon is taken as the first energy at which ε₁ rises through zero with an ε₂ under 2, or under 5 if that zero is sharp. The strongest peak of energy loss can lie far higher."], "caution": "The crystal's structure or ground state is in some doubt; see the notes after the results.", "structure": {"cell": {"a": 6.086}, "sites": [["Sr", "3c", 0, 0.5, 0.5], ["Ca", "1a", 0, 0, 0], ["Cu", "1b", 0.5, 0.5, 0.5]], "relaxed_in": "r²SCAN", "starting_structure": "a calculated one from the Alexandria database"}, "values": {"unscreened_plasma_energy_of_free_electrons_eV": 3.42, "lowest_plasmon_eV": 4.56, "interband_onset_eV": null, "width_of_clear_window_above_plasmon_eV": 0.0, "reflectance_percent": {"450 nm": 53, "550 nm": 69, "633 nm": 75, "650 nm": 74}, "permittivity_at_633_nm": {"ε1": -9.5, "ε2": 5.6}, "dip_in_reflectance": {"wavelength_nm": 430, "reflectance_percent": 42}, "interband_ε2": {"0.5 eV": 35, "0.75 eV": 34, "1 eV": 25, "1.25 eV": 18, "1.5 eV": 14, "2 eV": 4.8, "3 eV": 2.9, "5 eV": 1.8}, "plasmonic_quality_−ε1/ε2_at_633_nm": 1.7, "colour_CIELAB": {"L*": 87, "a*": -3, "b*": 15, "C*": 15}, "sunlight_absorbed_by_an_opaque_piece_percent": 33, "daylight_through_a_10_nm_film_percent": 61, "absorption_of_a_small_sphere_in_water_um2_per_um3": {"400 to 700 nm": 65, "700 to 1350 nm": 7.1}, "mean_interband_ε2_from_800_to_2500_nm": 25}, "ground_state": {"method": "r²SCAN", "program": "dft", "energy_above_hull_meV_per_atom": 81, "magnetic_order": "ferromagnetic"}, "notes_on_the_results": {"notes": ["With the transitions between bands, the lowest plasmon lies at 4.56 eV, where the mean ε₁ rises through zero and ε₂, with the free electrons' part, is 1.7.", "Up to 8 eV, the mean ε₂ of the transitions between bands has local peaks of 3.1 at 3.0 eV and 2.0 at 4.8 eV. It is already over 1 at 0.3 eV, the lowest energy that is looked at, so no onset is given. It is over 1 at the plasmon, so no clear window, in which it would stay under 1, opens there.", "Between 0.5 and 5 eV, a small sphere of it in water absorbs with its most prominent peak at 2.68 eV, where its cross-section for each volume is 121 μm² per μm³ and ε is −3.1 + 2.3i. The sphere's plasmon needs ε₁ near −3.5 and a small ε₂.", "The remaining notes are on the crystal's structure and ground state.", "DFT often gives a metal weak moments that the real one lacks, so this one's may not be real."]}, "run_times": {"this_property": ["r²SCAN single point with independent-particle optics (5 atoms, 500 k-points, 112 bands, k·p interpolation between the k-points, spin-polarised): 80 s on 4 vCPUs (Intel Xeon)."]}}